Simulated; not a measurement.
{"formula": "Ca6In2O", "space_group": "Fm-3m", "property": "surface energy and work function", "of": {"face": "(1 1 0)", "termination": "2 Ca, with Ca2In2O at 1.69 Å beneath it as cut"}, "method": {"name": "r²SCAN on a slab", "program": "dft", "known_error": "In our r²SCAN tests on four faces of Fe and Ni, work functions were 0.25 to 1.0 eV too low, and Fe's mean surface energy matched measurement; other magnets' are untested."}, "notes": ["The slab was started in the crystal's magnetic order, and no other was tried at the face.", "The surface stress is rough: in our test on one face of a metal, it went from 0.8 to 1.9 N/m with the mesh and the thickness.", "The cut parts a slightly buckled plane of atoms, and a face that ends in the whole plane can have very different values.", "The cut breaks 17.2 Ca–In (3.52 Å) bonds per nm², for the two new faces together.", "The slab is bare and stoichiometric. A learned potential (PET-OMat) chose its cut and starting positions, from which r²SCAN relaxed it. A reconstruction may have been missed, and no other thickness was tried.", "The remaining notes are on the crystal's structure and ground state.", "r²SCAN can give a metal moments that are too large, or that the real one lacks, and can choose the wrong order."], "values": {"surface_energy_J_per_m2": 0.86, "work_function_eV": 3.16, "tensile_surface_stress_averaged_over_directions_N_per_m": 0.2, "outer_atoms_move_out_from_slab_middle_A": {"Ca": -0.1}}, "structure": {"cell": {"a": 9.946}, "sites": [["Ca", "24e", 0.2406, 0, 0], ["In", "8c", 0.25, 0.25, 0.25], ["O", "4a", 0, 0, 0]], "relaxed_in": "r²SCAN", "starting_structure": "a calculated one from the Alexandria database", "slab": {"atoms": 27, "thickness_A": 10.5, "surface_cell": {"a": 7.03, "b": 9.95, "gamma": 90.0}}}, "ground_state": {"method": "r²SCAN", "program": "dft", "energy_above_hull_meV_per_atom": 46, "magnetic_order": "ferromagnetic", "kind_of_order_is_decided_in_this_method": false}, "notes_on_the_results": {"notes": ["Another cut of this face gives 0.8 J/m², as the mean of its two sides.", "Another cut of this face gives 0.72 J/m², as the mean of its two sides."]}, "run_times": {"this_property": ["The learned potential PET-OMat, first guess at the structure, which DFT may not use (9 atoms): 11 s on 4 vCPUs (AMD EPYC).", "The learned potential PET-OMat, screening and relaxations of candidate slabs, 3 runs (at most 96 atoms): from 31 s (1 face) to 2.0 min (7 faces) on 16 vCPUs, summing to 3.6 min.", "r²SCAN relaxation in a fixed cell, 6 runs (spin-polarised, cell with vacuum): from 46 s (18 atoms, 36 k-points, 5 steps) to 6.2 min (27 atoms, 24 k-points, 5 steps) on 16 vCPUs (AMD EPYC), summing to 15 min.", "r²SCAN single point, 8 runs (spin-polarised): from 29 s (18 atoms, 64 k-points, cell with vacuum) to 4.3 min (27 atoms, 64 k-points, cell with vacuum) on 16 vCPUs (AMD EPYC), summing to 17 min.", "Together these used 9.4 vCPU-hours.", "These runs were for 5 cuts of its faces together."]}}